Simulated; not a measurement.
{"formula": "Ti3In", "space_group": "P6_3/mmc", "property": "surface energy and work function", "of": {"face": "(1 0 -1 1)", "termination": "2 Ti, with TiIn at 1.16 Å beneath it as cut"}, "method": {"name": "r²SCAN on a slab", "program": "dft", "known_error": "In our r²SCAN tests, work functions were 0.2 eV too low on average and up to 0.7 (37 faces of 16 crystals), and five elements' mean surface energies within 21% of measurement; compounds' are untested."}, "notes": ["The surface stress is rough: in our test on one face of a metal, it went from 0.8 to 1.9 N/m with the mesh and the thickness.", "The cut breaks 24.2 Ti–In (2.94 to 2.95 Å) and 24.2 Ti–Ti (2.92 to 2.97 Å) bonds per nm², for the two new faces together.", "The slab is bare and stoichiometric. A learned potential (PET-OMat) chose its cut and starting positions, from which r²SCAN relaxed it. A reconstruction may have been missed, and no other thickness was tried.", "The remaining notes are on the crystal's structure and ground state.", "A real form can lie above another if it is made at high pressure or temperature. DFT can also misrank two forms, as r²SCAN puts rutile above anatase, and hcp Co above bcc."], "caution": "The crystal's structure or ground state is in some doubt; see the notes after the results.", "values": {"surface_energy_J_per_m2": 2.05, "work_function_eV": 3.56, "tensile_surface_stress_averaged_over_directions_N_per_m": 0.4, "outer_atoms_move_out_from_slab_middle_A": {"Ti": -0.27}}, "structure": {"cell": {"a": 5.9, "c": 4.771}, "sites": [["Ti", "6h", 0.8345, 0.669, 0.25], ["In", "2c", "1/3", "2/3", 0.25]], "relaxed_in": "r²SCAN", "starting_structure": "a calculated one from the Materials Project", "slab": {"atoms": 24, "thickness_A": 10.5, "surface_cell": {"a": 5.9, "b": 7.59, "gamma": 67.1}}}, "ground_state": {"method": "r²SCAN", "program": "dft", "energy_above_hull_meV_per_atom": 20, "magnetic_order": "none"}, "notes_on_the_results": {"notes": ["Another cut of this face gives 2.02 J/m².", "The remaining notes are on the crystal's structure and ground state.", "The crystal lies 20 meV per atom above another structure of this formula, one from the Materials Project in space group I4/mmm."]}, "run_times": {"this_property": ["The learned potential PET-OMat, screening and relaxations of candidate slabs, 3 runs (at most 112 atoms): from 35 s (1 face) to 2.2 min (12 faces) on 16 vCPUs, summing to 3.5 min.", "r²SCAN relaxation in a fixed cell, 4 runs (24 atoms, cell with vacuum): from 29 s (49 k-points, 5 steps) to 81 s (56 k-points, 6 steps) on 16 vCPUs (AMD EPYC), summing to 4.1 min.", "r²SCAN single point, 4 runs (24 atoms, cell with vacuum): from 10 s to 26 s (both of those: 100 k-points) on 16 vCPUs (AMD EPYC), summing to 82 s.", "r²SCAN single point, 3 runs (8 atoms): from 30 s (1,400 k-points) to 2.3 min (1,900 k-points) on 4 vCPUs (AMD EPYC), summing to 4.9 min.", "Together these used 2.7 vCPU-hours.", "These runs were for 4 cuts of its faces together."]}}